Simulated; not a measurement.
{"formula": "C6H18Cl2N2O2", "space_group": "P-1", "property": "refractive index and optical absorption", "method": {"name": "r²SCAN+rVV10 by independent particles, moved to HSE06's gap, without excitons, local fields, phonons or spin–orbit coupling", "program": "dft", "known_error": "In our tests on three crystals of molecules or rare-gas atoms the refractive index was 6 to 9% too high, partly because their relaxed cells are denser than the measured ones."}, "notes": ["The onsets rest on HSE06's gap, which is too narrow in such crystals, and leave out excitons, which lower a real edge and so take back much of that error, or reverse it. In our two tests, that gap lay 0.3 and 0.4 eV above the measured edge of absorption.", "The remaining notes are on the crystal's structure and ground state.", "In a crystal of molecules, the gap in r²SCAN+rVV10 was typically 35 to 45% narrower than by G₀W₀ in our tests."], "structure": {"cell": {"a": 7.88, "b": 8.966, "c": 8.942, "alpha": 117.4, "beta": 105.63, "gamma": 98.33}, "sites": [["C", "2i", 0.1224, 0.2587, 0.1274], ["C", "2i", 0.1738, 0.4418, 0.2915], ["C", "2i", 0.1975, 0.0761, 0.8655], ["C", "2i", 0.2383, 0.3973, 0.9795], ["C", "2i", 0.2847, 0.5743, 0.1507], ["C", "2i", 0.3129, 0.0724, 0.7535], ["H", "2i", -0.0198, 0.217, 0.0316], ["H", "2i", 0.0494, 0.036, 0.7857], ["H", "2i", 0.099, 0.358, 0.8803], ["H", "2i", 0.0764, 0.4421, 0.3579], ["H", "2i", 0.1815, 0.3936, 0.6171], ["H", "2i", 0.1414, 0.1638, 0.1697], ["H", "2i", 0.186, 0.2062, 0.4769], ["H", "2i", 0.1223, 0.8268, 0.5338], ["H", "2i", 0.2227, 0.9907, 0.9199], ["H", "2i", 0.271, 0.674, 0.1149], ["H", "2i", 0.2823, 0.1511, 0.6927], ["H", "2i", 0.3149, 0.4796, 0.3897], ["H", "2i", 0.321, 0.8138, 0.6467], ["H", "2i", 0.3384, 0.4042, 0.9177], ["H", "2i", 0.3178, 0.8932, 0.508], ["H", "2i", 0.3849, 0.2897, 0.1111], ["H", "2i", 0.4286, 0.615, 0.2455], ["H", "2i", 0.461, 0.1182, 0.8344], ["O", "2i", 0.1115, 0.2673, 0.5421], ["O", "2i", 0.1618, 0.5695, 0.2402], ["N", "2i", 0.2467, 0.2576, 0.0265], ["N", "2i", 0.2656, 0.889, 0.6002], ["Cl", "2i", 0.3057, 0.0288, 0.3314], ["Cl", "2i", 0.3347, 0.6684, 0.7937]], "relaxed_in": "r²SCAN+rVV10", "starting_structure": "a measured one from the Crystallography Open Database"}, "values": {"refractive_index_at_long_wavelengths": 1.61, "electronic_permittivity": 2.59, "refractive_index_at_589_nm": 1.62, "refractive_index_at_589_nm_by_polarisation": {"nearly perpendicular to the ab plane": 1.61, "at 44° from a": 1.63, "at 37° from b": 1.63}, "birefringence_at_long_wavelengths": 0.018, "birefringence_at_589_nm": 0.018, "abbe_number": 60, "onset_of_direct_absorption_at_1_per_μm_eV": 6.91, "onset_above_band_gap_eV": 0.06, "onset_of_direct_absorption_at_10_per_μm_eV": 7.16, "direct_absorption_at_589_nm_per_μm": 0, "efficiency_of_an_ideal_solar_cell_0.5_μm_thick_by_direct_absorption_percent": 0.0}, "ground_state": {"method": "r²SCAN+rVV10", "program": "dft", "energy_above_hull_meV_per_atom": 132, "magnetic_order": "none"}, "notes_on_the_results": {"notes": ["Every transition is moved up by 0.95 eV, which makes the least direct gap 6.90 eV, as in HSE06. The band gap in HSE06 is 6.85 eV, and without phonons nothing is absorbed between the two.", "The transition across r²SCAN+rVV10's least direct gap, at Γ, is weak: its Kane energy 2|p|²/m is 0.41 eV, as a mean over polarisations. The first transition at that point whose mean Kane energy is 1 eV or more lies 1.89 eV higher.", "Some polarisation reaches 1 per μm at 6.90 eV, and at 7.14 eV all of them do, a spread of 0.24 eV. The first polarisation lies at 33° from c and the last at 53° from a, 85° apart.", "Up to 14 eV, the mean ε₂, smoothed by 0.1 eV, has a peak of 3.2 at 13.0 eV.", "The remaining notes are on the crystal's structure and ground state.", "Its volume ends 5% smaller than in the measured structure from which it began. The calculation leaves out thermal and zero-point expansion."]}, "run_times": {"this_property": ["HSE06 single point with band energies (60 atoms, 12 k-points, bands at 6 k-points): 25 s on 16 vCPUs (AMD EPYC).", "r²SCAN+rVV10 single point with independent-particle optics (60 atoms, 36 k-points, 219 bands, k·p interpolation between the k-points): 42 s on 16 vCPUs (AMD EPYC).", "r²SCAN+rVV10 single point with independent-particle optics (60 atoms, 36 k-points, 1 k-point for the optics, 99 empty bands): 49 s on 16 vCPUs (Intel Xeon).", "Together these used 31 vCPU-minutes."]}}